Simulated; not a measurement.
{"formula": "Sc2HfPd3", "space_group": "Cmmm", "property": "plasma frequency and Fermi velocity", "method": {"name": "r²SCAN", "program": "The DFT code and BoltzTraP2 26.3.1", "known_error": "In our tests on 28 metals, its plasma frequencies missed the measured ones by 13% in the median and were mostly too high, most of all in the magnets Fe and FeSn, at 1.7 and 2.6 times the measured."}, "notes": ["BoltzTraP2 interpolated the bands from 2121 irreducible k-points. The sums over the Fermi surface are at 300 K, without spin–orbit coupling. The plasma frequency is Drude's, unscreened. All electrons are taken to have one mean free path λ, which isn't calculated. Correlations that make electrons heavier are left out."], "structure": {"cell": {"a": 4.652, "b": 14.303, "c": 3.274}, "sites": [["Sc", "4i", 0, 0.3299, 0], ["Hf", "2a", 0, 0, 0], ["Pd", "2c", 0.5, 0, 0.5], ["Pd", "4j", 0, 0.1547, 0.5]], "relaxed_in": "r²SCAN", "starting_structure": "a calculated one from the Alexandria database"}, "values": {"plasma_frequency_eV": 5.34, "rms_fermi_velocity_1e5_m_per_s": 5.26, "resistivity_times_mean_free_path_1e-16_ohm_m2": 9.71, "lowest_plasma_frequency_eV": 4.7, "highest_plasma_frequency_eV": 5.81, "resistivity_times_mean_free_path_along_best_axis_1e-16_ohm_m2": 8.81, "resistivity_times_mean_free_path_along_worst_axis_1e-16_ohm_m2": 11.8}, "ground_state": {"method": "r²SCAN", "program": "dft", "energy_above_hull_meV_per_atom": 24, "magnetic_order": "none"}, "notes_on_the_results": {"notes": ["The plasma frequency is 5.81 eV along c, 5.46 along a and 4.70 along b, with a root mean square of 5.34. On their own k-mesh, these sums have 0.72 states per eV and atom at the Fermi level.", "The resistivity times λ is 8.81 × 10⁻¹⁶ Ω m² along c, 9.05 along a and 11.8 along b, with a harmonic mean of 9.71."]}, "run_times": {"this_property": ["r²SCAN single point with band energies (6 atoms, 384 k-points, bands at 126 k-points): 12 s on 4 vCPUs (AMD EPYC).", "r²SCAN single point with band energies, 7 runs (6 atoms, 384 k-points): from 7 s (bands at 318 k-points) to 14 s (bands at 1,060 k-points) on 16 vCPUs (AMD EPYC), summing to 73 s.", "BoltzTraP2, band interpolation and Boltzmann transport, 4 runs (6 atoms, 6 bands): from 6 s (126 irreducible k-points) to 29 s (2,121 irreducible k-points) on 4 vCPUs (AMD EPYC), summing to 52 s.", "Together these used 24 vCPU-minutes."]}}